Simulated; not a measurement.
{"formula": "RaSrMgP2", "space_group": "Cmc2_1", "property": "spin–orbit splittings at the band edges", "method": {"name": "r²SCAN with spin–orbit coupling", "program": "dft", "known_error": "In our tests on 11 semiconductors with no atom heavier than tellurium, r²SCAN's split-off energies were typically 5% under the measured ones (in Carrier and Wei, arXiv:cond-mat/0403409), while its gaps are usually too narrow, and its spin splittings have had only one test against measurement (Sakano et al., arXiv:1205.3005)."}, "notes": ["The bands, and so the gap, were made self-consistent with spin–orbit coupling, with no atom moved.", "Coordinates of k are in the reciprocal axes of the conventional cell.", "The remaining notes are on the crystal's structure and ground state.", "Nearly all the compounds of Ra from which the hull is built are copies of like elements' compounds, so a missing competing phase is likelier than usual.", "The gap in r²SCAN+rVV10 is typically 20 to 30% too narrow, by our tests."], "values": {"r²SCAN_gap_without_the_coupling_eV": 1.3, "r²SCAN_gap_with_the_coupling_eV": 1.29, "valence_top_at": "near k = (0.02, 0, 0)", "conduction_bottom_at": "near k = (0, 0.99, 0)", "valence_spin_splitting_meV": 16, "valence_spin_splitting_coefficient_α_eV_Å": 0.32, "conduction_spin_splitting_meV": 0, "conduction_spin_splitting_coefficient_α_eV_Å": "under 0.05"}, "structure": {"cell": {"a": 4.465, "b": 17.548, "c": 7.454}, "sites": [["Ra", "4a", 0, 0.2022, 0], ["Sr", "4a", 0, 0.0314, 0.3086], ["Mg", "4a", 0, 0.4101, 0.1555], ["P", "4a", 0, 0.1589, 0.5748], ["P", "4a", 0, 0.4466, 0.5122]], "relaxed_in": "r²SCAN+rVV10", "starting_structure": "a guess, made by putting other elements into another crystal's structure, with its cell estimated from like compounds, by learned potentials and a fit to DFT's volumes"}, "ground_state": {"method": "r²SCAN+rVV10", "program": "dft", "energy_above_hull_meV_per_atom": 0, "magnetic_order": "none"}, "notes_on_the_results": {"notes": ["Without the coupling, the valence edge at Γ has three levels within 257 meV. With it, the second pair of levels there lies 85 meV lower than the first, and the third 278 meV lower. The closest fit to one threefold level has a split-off energy of 90 meV. That doesn't count as a value, since unrelated levels can fit an energy so far under their spread by chance.", "Without the coupling, the conduction edge isn't a threefold level that lies clear of the other bands, so it gets no split-off energy.", "Spins at the valence edge: the band's two branches lie 16 meV apart. The edge lies 0.029 Å⁻¹ from Γ, where time reversal makes them meet, and 5.8 meV higher than the band there. Near Γ they part by 2αk, with a linear coefficient α of 0.32 eV Å along [1 0 0], 0.08 along [0 1 0], and next to nothing at right angles to both. The spins keep mostly to one axis, along [0 1 0]. Their component along it makes up 96% of their squared length, with each direction of k weighted by its splitting squared. Rashba's pattern makes up 30% of the spins' squared length, with the same weights.", "Spins at the conduction edge: the band's two branches lie within 1 meV of each other. Near the zone-boundary point k = (0, 1, 0) they have no splitting that is linear in k, or one with a coefficient under 0.05 eV Å. The fit gives about 0.040, which is too small to be resolved here."]}, "run_times": {"this_property": ["r²SCAN single point, 2 runs (10 atoms): 20 s (36 k-points) and 51 s (160 k-points) on 4 vCPUs (Intel Xeon).", "r²SCAN single point with band energies, 2 runs (10 atoms, 36 k-points): 19 s (bands at 8 k-points) and 48 s (bands at 62 k-points) on 4 vCPUs (Intel Xeon).", "r²SCAN+SOC single point with band energies (10 atoms, 36 k-points, with a search for the band edges over many further k-points): 4.6 min on 16 vCPUs (Intel Xeon).", "Together these used 83 vCPU-minutes."]}}